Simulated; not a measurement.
{"formula": "La2Nb2O5S2", "space_group": "I4/mmm", "property": "electric field gradients and quadrupole couplings", "method": {"name": "r²SCAN", "program": "dft", "known_error": "In our tests on 74 crystals, none a known magnet or with a U, 83 quadrupole couplings lay typically 10% from the measured ones, but small ones can be far off, and in four salts with nearly degenerate d orbitals Fe's Mössbauer splittings were mostly 1.6 to 3 times too large."}, "notes": ["The gradients are for atoms at rest. Vzz is the tensor's principal value of largest size. A coupling is the size of eQVzz/h, for the isotope's tabulated quadrupole moment Q (Stone, IAEA, INDC(NDS)-0833, 2021). A site's number counts its element's sites in the structure's order.", "The gradients are those of the magnetic state, whose order, uneven filling of the orbitals or slight distortion can give a site a gradient or an asymmetry that the structure's symmetry forbids. Where it makes a site's atoms differ, the largest is given. An NQR line leaves out the hyperfine field of that order, which would split it.", "The remaining notes are on the crystal's structure and ground state.", "Without a U, r²SCAN can turn an insulating oxide or halide with moments into a metal.", "r²SCAN can give a metal moments that are too large, or that the real one lacks, and can choose the wrong order."], "caution": "Some of these results are doubtful; see the notes after them.", "structure": {"cell": {"a": 4.068, "c": 22.856}, "sites": [["La", "4e", 0, 0, 0.3351], ["Nb", "4e", 0, 0, 0.0826], ["O", "2a", 0, 0, 0], ["O", "8g", 0, 0.5, 0.0958], ["S", "4e", 0, 0, 0.2016]], "relaxed_in": "r²SCAN", "starting_structure": "a calculated one from the Alexandria database"}, "values": {"sites": {"La": {"Vzz_1e21_V_per_m2": 3.53, "asymmetry": 0.0, "isotope": "139La", "quadrupole_coupling_size_MHz": 17.6, "highest_NQR_line_MHz": 3.77}, "Nb": {"Vzz_1e21_V_per_m2": 3.87, "asymmetry": 0.0, "Vzz_axis": "along c (towards a neighbouring O)", "isotope": "93Nb", "quadrupole_coupling_size_MHz": 30.0, "highest_NQR_line_MHz": 4.99}, "O1": {"Vzz_1e21_V_per_m2": 0.56, "asymmetry": 0.0, "isotope": "17O", "quadrupole_coupling_size_MHz": 0.345, "highest_NQR_line_MHz": 0.103}, "O2": {"Vzz_1e21_V_per_m2": 1.45, "asymmetry": 0.95, "isotope": "17O", "quadrupole_coupling_size_MHz": 0.895, "highest_NQR_line_MHz": 0.239}, "S": {"Vzz_1e21_V_per_m2": 1.54, "asymmetry": 0.0, "isotope": "33S", "quadrupole_coupling_size_MHz": 2.58, "highest_NQR_line_MHz": 1.29}}}, "ground_state": {"method": "r²SCAN", "program": "dft", "energy_above_hull_meV_per_atom": 93, "magnetic_order": "antiferromagnetic", "kind_of_order_is_decided_in_this_method": false}, "notes_on_the_results": {"notes": ["At Nb, a coarser mesh of k-points changes the gradient by 15%.", "By Löwdin's projections, Nb's d orbitals hold 3.32 electrons, and dxy + dx²−y² − (dxz + dyz)/2 − dz² is −0.04, with z along the axis of Vzz. These counts move charge from anions to cations, so they compare only between sites with like neighbours, and to about 0.03 electron. A positive imbalance makes Vzz more positive, but uneven p orbitals, which aren't counted, often outweigh it.", "At La, O1, O2 and S, a coarser mesh of k-points may change the gradient by up to a quarter, or by 0.04 × 10²¹ V/m² where it is small.", "Where the asymmetry is near 1, Vzz's sign and axis say little.", "The remaining notes are on the crystal's structure and ground state.", "The magnetic order is undecided, since the lowest states are too close to rank with confidence."]}, "run_times": {"this_property": ["r²SCAN single point with electric field gradients, 2 runs (22 atoms, spin-polarised): 28 s (484 k-points) and 40 s (288 k-points) on 16 vCPUs (AMD EPYC).", "r²SCAN single point (22 atoms, 288 k-points, spin-polarised): 55 s on 16 vCPUs (AMD EPYC).", "Together these used 33 vCPU-minutes."]}}